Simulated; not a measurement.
{"material": "perovskite SrHfO₃ with 1 Y for Hf and 1 interstitial H in 8 formula units, in the lowest arrangement found, stress-free", "wanted": "its permittivity, soft modes and gap, as a capacitor's dielectric", "series": ["perovskite SrMO₃ with 1 Y for M and 1 interstitial H in 8 formula units, in the lowest arrangement found, stress-free: M changes", "perovskite SrHfO₃ with 1 M for Hf and 1 interstitial H in 8 formula units, in the lowest arrangement found, stress-free: M changes", "perovskite SrHfO₃ with 1 Y for Hf in 8 formula units, made neutral, in the lowest arrangement found, stress-free: what makes it neutral changes", "perovskite AHfO₃ with 1 Y for Hf and 1 interstitial H in 8 formula units, in the lowest arrangement found, stress-free: A changes"], "method": "Plane-wave PAW DFT in VASP 6.6.1 (a patched build, r10), at 0 K and without spin, in a neutral periodic cell, Sr₈Hf₇YHO₂₄. It has a cutoff of 600 eV, mostly the GW potentials, a correction for Pulay stress, and 8 k-points, moved a quarter of a step off Γ. The learned potential PET-MAD relaxed all 4 distinct arrangements of the added and missing atoms. It then searched for distortions from 37 shaken starts, and PBEsol relaxed its lowest 3 minima and went on from the lowest. Each functional relaxed the atoms and the lattice itself, and went on downhill wherever a vibration at Γ was unstable, alone or with a strain, whose stiffness was taken from the learned potential. So only distortions with this cell's period were tried. Force constants are by central differences: along all 120 directions in PBEsol, and along the soft and polar ones (24 in r²SCAN+rVV10 and 26 in the LDA) in the others, with PBEsol's between the rest. Optical permittivities and Born charges are by perturbation theory, which VASP doesn't have for meta-GGAs. So each permittivity that is labelled r²SCAN+rVV10 has that functional's structure and forces, but PBEsol's optical part and Born charges on that structure. For fields of 1 MV/cm, the atoms are relaxed at fixed strain under the field's forces on their zero-field Born charges, with the symmetry that the field leaves. Gaps are on a finer mesh through Γ. A hybrid's is for the r²SCAN+rVV10 structure, as PBEsol's gap there plus the hybrid's change from it on a coarse mesh. The dielectric-dependent hybrid is PBE0 with its share of exact exchange set to 1 over PBEsol's mean optical permittivity there.", "definitions": "Permittivities are relative and at fixed strain, for one domain with classical ions at 0 K, and have no part from moving walls, hopping defects or carriers. a, b and c are the conventional axes of the ideal perovskite structure, as this cell deforms them. Where it shears them, values along a, b and c are along the three perpendicular directions that lie nearest to them. A mean is a third of the trace. A numerical range is for every force constant being 0.1 eV/Å² stiffer or softer, and a permittivity is given as over a value where a direction that carries a dipole is too flat to resolve. The permittivity between two fields is the change in electric displacement over the change in field, each applied to the relaxed cell. An axis's soft mode is the lowest transverse vibration that gives at least a tenth of the ions' permittivity along it, or else the one that gives most. Where several give about a tenth, a slight change in the forces can change which that is. A negative frequency is an imaginary one. A polar distortion is one that allows a polarisation which the ions on their ideal sites wouldn't, and may be only a dopant's off-centring. Shifts are from the nearest ideal sites, less the anions' mean shift. Their polarisation has no part from the electrons, and includes that of the atoms that move around a dopant or vacancy, which isn't ferroelectricity. Space groups hold within 0.012 Å, and coordinations are Hoppe's effective ones. A cell's framework is the bonds of the cations on Hf's sites, up to 1.3 times each one's mean length. The cell counts as its phase while it keeps most of the ideal framework's bonds, gains few others, and keeps roughly its shape, so it may be tilted, distorted, or rebuilt around a dopant.", "known_errors": ["Against measurements, where the first method is judged by marks that were set beforehand. In these checks alone, a cell with any polar distortion counts as having a 1/ε of 0, since none of the measured crystals is ferroelectric.", "1/ε of zirconates, hafnates, scandates and like perovskites at room temperature, in r²SCAN+rVV10, PBEsol and the LDA: 22 values are off by a mean 10%, 13% and 11%, or with signs −2.5%, −8% and −2.3% (mark 20%). That passes.", "1/ε between undoped oxides or their axes, in r²SCAN+rVV10, PBEsol and the LDA: 20 changes are off by 23%, 24% and 26% of their mean size (mark 50%); the sign is right in 20, 20 and 20 of 20 (mark 80%). That passes. Scored again afterwards, with each polar cell's own permittivity: 20 changes are off by 24%, 26% and 26% of their mean size; the sign is right in 20, 19 and 20 of 20.", "1/ε with doping or alloying, in rutile, perovskites and MgO, where Al in rutile has only a sign, in r²SCAN+rVV10, PBEsol and the LDA: 7 changes are off by 132%, 122% and 136% of their mean size (mark 50%); the sign is right in 8, 5 and 7 of 10 (mark 80%). That misses. Scored again afterwards, with each polar cell's own permittivity: 7 changes are off by 62%, 72% and 63% of their mean size; the sign is right in 8, 6 and 7 of 10.", "The permittivity in a field has no check against measurements for such oxides.", "Undoped oxides' soft modes at room temperature, in r²SCAN+rVV10, PBEsol and the LDA: 11 values are off by a mean 17%, 27% and 15%, or with signs −14%, −27% and −9% (mark 15%). That misses.", "Undoped oxides' lattice constants at room temperature, in r²SCAN+rVV10, PBEsol and the LDA: 12 values are off by a mean 0.2%, 0.3% and 1.2%, or with signs −0.2%, −0.3% and −1.2% (mark 0.5%). That passes.", "Undoped oxides' optical permittivity, which for the first method is PBEsol's on its structure, in r²SCAN+rVV10, PBEsol and the LDA: 7 values are off by a mean 15%, 16% and 15%, or with signs 15%, 16% and 15% (mark 10%). That misses.", "Undoped oxides' gaps, mostly optical ones, in HSE06, the dielectric-dependent hybrid, r²SCAN+rVV10, PBEsol and the LDA: 18 values are off by a mean 8%, 6%, 29%, 42% and 40%, or with signs −2.6%, 3.0%, −29%, −42% and −40% (mark 10%); 11 changes are off by 38%, 20%, 38%, 48% and 43% of their mean size (mark 50%); the sign is right in 10, 11, 10, 9 and 10 of 11 (mark 80%). That passes.", "A ferroelectric cell's permittivity is that of one frozen domain. So a dopant or strain that makes it more polar can lower it here, and yet raise it at room temperature, by bringing the Curie point nearer. No such permittivity has a check against measurements.", "A finer k-mesh moved a soft mode's force constant by up to 0.1 eV/Å² in rutile, anatase and SrTiO₃, which is about 3% of a permittivity of 100, and 30% of one of 1,000. Equivalent axes can differ by as much. Four cases were repeated whole on finer meshes, which moved their gaps by under 1%.", "In the first 63 repeats in Quantum ESPRESSO, with other potentials, PBEsol's 1/ε differed by a median 3%. Soft crystals differed more: KTaO₃'s permittivity was about 330 here and 2,500 there, and BaO's 109 and 75.", "A doped cell is one arrangement, and not an average over them. So the arrangement, and the cell's shape, can decide the sign of a change, and of a trend with the share.", "The learned potential slightly favours polar forms. Of the first 135 cells that were searched again from another seed, two ended lower, by 1 and 4 meV per formula unit. "], "doubts": ["Some of these results are doubtful; see the notes after them."], "static_permittivity_along_a_b_c": {"r²SCAN+rVV10": [28.9, 30.8, 27.6], "PBEsol": [31.0, 33.2, 30.2], "LDA": [27.5, 29.3, 27.8]}, "mean_static_permittivity": {"r²SCAN+rVV10": 29.1, "PBEsol": 31.4, "LDA": 28.2}, "principal_static_permittivities": {"r²SCAN+rVV10": [23.8, 27.8, 35.7], "PBEsol": [25.7, 30.5, 38.2], "LDA": [23.8, 28.1, 32.7]}, "optical_permittivity_along_a_b_c": {"PBEsol on the r²SCAN+rVV10 structure": [4.29, 4.38, 4.36], "PBEsol": [4.29, 4.38, 4.37], "LDA": [4.31, 4.41, 4.4]}, "along b (the most polarisable axis in PBEsol)": {"static_permittivity's_numerical_range": {"r²SCAN+rVV10": [29.5, 32.6], "PBEsol": [31.6, 35.2], "LDA": [28.3, 30.6]}, "permittivity_between_fields_of_±1_MV_per_cm": {"r²SCAN+rVV10": 31.0, "PBEsol": 33.4, "LDA": 29.4}, "polarisation_gained_in_each_field_uC_per_cm2": {"r²SCAN+rVV10": [2.58, 2.74], "PBEsol": [2.78, 2.96], "LDA": [2.48, 2.55]}, "energy_stored_in_each_field_J_per_cm3": {"r²SCAN+rVV10": [1.28, 1.39], "PBEsol": [1.38, 1.5], "LDA": [1.24, 1.28]}}, "soft_mode_along_a_b_c_per_cm": {"r²SCAN+rVV10": [202, 61, 199], "PBEsol": [194, 58, 122], "LDA": [199, 253, 197]}, "its_share_of_the_ions'_permittivity": {"r²SCAN+rVV10": [0.08, 0.18, 0.11], "PBEsol": [0.1, 0.15, 0.11], "LDA": [0.1, 0.09, 0.16]}, "the_cell's_lowest_and_highest_optical_vibration_per_cm": {"PBEsol": [58, 2709]}, "gap_eV": {"r²SCAN+rVV10": 4.51, "PBEsol": 3.93, "LDA": 3.88, "HSE06": 5.63, "dielectric-dependent hybrid": 6.19}, "dielectric-dependent_hybrid's_share_of_exact_exchange": 0.23, "space_group": {"r²SCAN+rVV10": "P1, with a polar distortion", "PBEsol": "P1, with a polar distortion", "LDA": "P1, with a polar distortion"}, "a_b_c_A": {"r²SCAN+rVV10": [4.099, 4.134, 4.076], "PBEsol": [4.092, 4.131, 4.068], "LDA": [4.055, 4.097, 4.032]}, "angles_deg": {"r²SCAN+rVV10": [90.0, 90.0, 90.4], "PBEsol": [90.0, 90.0, 90.5], "LDA": [90.0, 90.0, 90.6]}, "volume_per_formula_unit_A3": {"r²SCAN+rVV10": 69.06, "PBEsol": 68.77, "LDA": 66.97}, "mean_polar_shift_of_Hf_along_a_b_c_A": {"r²SCAN+rVV10": [0.007, 0.004, 0.015], "PBEsol": [0.007, 0.004, 0.015], "LDA": [0.006, 0.006, 0.014]}, "polarisation_of_the_ions'_shifts_by_formal_charges_uC_per_cm2": {"r²SCAN+rVV10": 1.7, "PBEsol": 1.9, "LDA": 2.2}, "mean_angle_at_the_anions_that_join_octahedra_deg": {"r²SCAN+rVV10": 155.4, "PBEsol": 154.4, "LDA": 153.6}, "what_explains_them_in_r²SCAN+rVV10": {"by_element": {"Sr": {"mean_bond_A": 2.668, "shortest_bond_A": 2.416, "coordination": 7.8, "largest_shift_A": 0.41, "mean_PBEsol_born_charge_along_a_b_c_e": [2.54, 2.53, 2.43]}, "Hf": {"mean_bond_A": 2.083, "shortest_bond_A": 1.973, "coordination": 5.9, "largest_shift_A": 0.09, "mean_PBEsol_born_charge_along_a_b_c_e": [5.47, 5.62, 5.67]}, "Y": {"mean_bond_A": 2.215, "shortest_bond_A": 2.185, "coordination": 5.9, "largest_shift_A": 0.02, "mean_PBEsol_born_charge_along_a_b_c_e": [3.67, 4.41, 4.5]}, "O": {"largest_shift_A": 0.8, "mean_PBEsol_born_charge_along_a_b_c_e": [-2.61, -2.68, -2.7]}, "H": {"mean_bond_A": 0.992, "shortest_bond_A": 0.992, "coordination": 1.0, "largest_shift_A": 0.75, "mean_PBEsol_born_charge_along_a_b_c_e": [0.34, 0.28, 1.31]}}, "framework's_bonds": {"ideal": 48, "lost": 0, "new": 0}, "valence_edge": {"over_the_mean_potential_at_the_oxygen_cores_eV": 121.75, "elements'_shares": {"O": 0.86, "Y": 0.1}}, "conduction_edge": {"over_the_mean_potential_at_the_oxygen_cores_eV": 126.26, "elements'_shares": {"Hf": 0.84, "Sr": 0.1, "O": 0.05}}}, "changes": {"from": "perovskite SrHfO₃, stress-free", "1000 over the mean static permittivity": {"r²SCAN+rVV10": -2.0, "PBEsol": -1.5, "LDA": -0.5, "methods_agree_on_the_sign": "too close to tell"}, "the permittivity between fields of ±1 MV/cm along the most polarisable axis": {"r²SCAN+rVV10": 2.9, "PBEsol": 2.0, "LDA": 0.2, "methods_agree_on_the_sign": "too close to tell"}, "the gap, in eV": {"r²SCAN+rVV10": -0.27, "PBEsol": -0.25, "LDA": -0.26, "HSE06": -0.23, "dielectric-dependent hybrid": -0.2, "methods_agree_on_the_sign": "yes"}}, "r²SCAN+rVV10_structure": {"cell_A": [[8.197, -0.026, 0.002], [-0.026, 8.268, -0.002], [0.002, -0.002, 8.152]], "fractional_positions": {"Sr": "0.0166 0.9840 0.0055; 0.9836 0.0031 0.5004; 0.0122 0.4777 0.0036; 0.9894 0.5169 0.5014; 0.5101 0.9869 0.0042; 0.4889 0.9918 0.4984; 0.5178 0.5016 0.0084; 0.4733 0.5410 0.4968", "Hf": "0.2518 0.2487 0.2549; 0.2447 0.7505 0.2493; 0.2453 0.7490 0.7550; 0.7509 0.2508 0.2554; 0.7599 0.2476 0.7551; 0.7502 0.7509 0.2511; 0.7485 0.7499 0.7536", "Y": "0.2489 0.2468 0.7513", "O": "0.3032 0.2969 0.0131; 0.9998 0.2262 0.2028; 0.2770 0.9973 0.2091; 0.2122 0.1889 0.4919; 0.9911 0.2110 0.8100; 0.2911 0.9876 0.7972; 0.2068 0.7132 0.0036; 0.9973 0.7796 0.2845; 0.2219 0.5003 0.2921; 0.2791 0.7802 0.5006; 0.9961 0.7875 0.7219; 0.2118 0.5076 0.7080; 0.6876 0.2371 0.0012; 0.5040 0.2756 0.3221; 0.7223 0.0013 0.2786; 0.8118 0.2668 0.5026; 0.5138 0.2807 0.6597; 0.7104 0.0002 0.7260; 0.7699 0.7857 0.0027; 0.4975 0.7238 0.2259; 0.7760 0.5011 0.2227; 0.7210 0.7222 0.5019; 0.4984 0.7102 0.7791; 0.7831 0.4992 0.7822", "H": "0.5243 0.2726 0.5387"}}, "notes_on_the_results": {"doubts": ["In PBEsol the cell is polar, so its permittivity may be a frozen ferroelectric's, and far from that at room temperature."]}, "run_times": ["a search with the learned potential PET-MAD (41 atoms): 199 s on 16 vCPUs (AMD EPYC).", "PBEsol relaxation in VASP, 4 runs (41 atoms): 359 to 917 s each on 32 vCPUs (AMD EPYC, Intel Xeon).", "PBEsol forces on displaced atoms in VASP, 15 runs (41 atoms): 946 to 2,146 s each on 32 vCPUs (AMD EPYC, Intel Xeon).", "r²SCAN+rVV10 relaxation in VASP, 2 runs (41 atoms): 1,026 to 1,505 s each on 32 vCPUs (AMD EPYC, Intel Xeon).", "PBEsol permittivity and Born charges by perturbation theory in VASP, 2 runs (41 atoms): 1,172 to 1,431 s each on 32 vCPUs (AMD EPYC, Intel Xeon).", "r²SCAN+rVV10 forces on displaced atoms in VASP, 10 runs (41 atoms): 586 to 1,384 s each on 32 vCPUs (AMD EPYC, Intel Xeon).", "r²SCAN+rVV10 relaxation under constant forces in VASP, 3 runs (41 atoms): 1,150 to 1,544 s each on 32 vCPUs (AMD EPYC, Intel Xeon).", "r²SCAN+rVV10 levels on a fine mesh in VASP (41 atoms): 889 s on 32 vCPUs (AMD EPYC).", "PBEsol relaxation under constant forces in VASP, 2 runs (41 atoms): 334 to 444 s each on 32 vCPUs (AMD EPYC).", "PBEsol levels on a fine mesh in VASP, 2 runs (41 atoms): 695 to 711 s each on 32 vCPUs (AMD EPYC).", "LDA relaxation in VASP (41 atoms): 706 s on 32 vCPUs (AMD EPYC).", "LDA forces on displaced atoms in VASP, 6 runs (41 atoms): 332 to 1,171 s each on 32 vCPUs (AMD EPYC, Intel Xeon).", "LDA permittivity and Born charges by perturbation theory in VASP (41 atoms): 1,518 s on 32 vCPUs (Intel Xeon).", "LDA relaxation under constant forces in VASP, 2 runs (41 atoms): 349 to 451 s each on 32 vCPUs (AMD EPYC).", "LDA levels on a fine mesh in VASP (41 atoms): 934 s on 32 vCPUs (AMD EPYC).", "HSE06 single point in VASP (41 atoms): 2,098 s on 32 vCPUs (AMD EPYC).", "dielectric-dependent hybrid single point in VASP (41 atoms): 1,585 s on 32 vCPUs (Intel Xeon)."]}